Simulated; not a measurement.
{"material": "amorphous Sr₀.₇Mg₀.₃O₁ on GaN", "family": "amorphous insulators on GaN and silicon carbide", "design": {"channel": "GaN", "host": "Sr", "guest": "Mg", "share": 0.3, "nitrogen": 0}, "what": "one cell of amorphous Sr₀.₇Mg₀.₃O₁", "formula": "Mg16Sr38O54", "method": "Quenched from the melt with the learned potential PET-MAD, which also gave the vibrations, and relaxed with its cell in r²SCAN (our DFT code). The gap with vibrations is from one snapshot, so its difference from the gap at rest is noisy. A gap is at Γ. It passes over one filled level for every 20 anions, and up to as many empty ones that are spread over fewer than ten atoms. Our DFT code is version 0.2.0, and VASP is version 6.6.1, in our patched build r10. PET-MAD gives forces in two ways, as the gradient of its energy and by a quicker direct prediction, which needn't agree with it. This cell was quenched with the gradient, and the glasses in the method's own check against measurements with the direct forces. The optical permittivity is from r²SCAN in VASP.", "check_against_measurements": {"summary": "Barriers for holes were compared with 18 photoemission values from three groups, mostly of simple oxides on GaN. A change of insulator within one group's values was 0.63 eV off, against 1.03 eV for predicting no change, but among the metal oxides alone it was hardly better than predicting no change. Barriers for electrons failed the same check (1.6 eV off, no better than no change), and oxynitrides, the interface's own dipole and the other properties are unchecked.", "properties": {"barrier for holes": {"bar": "missed, with an error in a change of 0.63 eV, where 0.5 was allowed and predicting no change gives 1.03", "least_change_taken_as_resolved": "0.65 eV"}}, "failed": {"barrier for electrons": "an error in a change of 1.63 eV, against a bar of 0.50 and 1.60 for predicting no change"}}, "known_limit": "Against 12 measured cases on GaN and SiC, ten of this method's conduction edges were within about 0.8 eV, as often high as low. MgO's was about 3 eV too low, and that of an oxide of Al and Ti 1.5 eV too high. So a change in the barrier for electrons between insulators was no better than predicting none.", "caveats": ["By our own rule, a cell is partly crystallised if its cations' strongest Bragg peak is over half a perfect crystal's. Glassy ones have 0.15 to 0.4 of it, and some lie between.", "The hybrid's gaps of these glasses can miss those of real films by about 2 eV either way. Silica's is 9.9 eV against a measured 8.9 (Afanas'ev and Stesmans, 2000), and MgO's barriers on GaN are 2.3 eV for holes and 0.1 for electrons, against a measured 1.2 and 2.8 (Supardan and colleagues, 2019)."], "quench_ps": 13.8, "partly_crystallised": false, "density_g_cm3": 4.117, "optical_permittivity_zz": 3.272, "gap_ev": {"r2scan": 2.947, "hse06": 3.848, "dielectric_dependent_pbe0": 5.046, "dielectric_dependent_pbe0_with_vibrations": 4.943}, "cations": {"Mg": {"anions_around": 4.0, "median_bond_angstrom": 1.98}, "Sr": {"anions_around": 5.263, "median_bond_angstrom": 2.516}}, "largest_force_left_ev_angstrom": 0.023, "structure_from_learned_potential": {"lattice_angstrom": [[12.316, 0.0, 0.0], [0.0, 12.316, 0.0], [0.0, 0.0, 12.316]], "sites_fractional": [["Mg", 0.3464, 0.3062, 0.4584], ["O", 0.5814, 0.8906, 0.1382], ["O", 0.0975, 0.5003, 0.7646], ["Mg", 0.8345, 0.2798, 0.9276], ["Sr", 0.3055, 0.1143, 0.6926], ["O", 0.4277, 0.3908, 0.3439], ["O", 0.7625, 0.8391, 0.8968], ["Sr", 0.6334, 0.8945, 0.7393], ["O", 0.2542, 0.964, 0.5796], ["O", 0.5463, 0.1212, 0.9498], ["O", 0.2942, 0.0381, 0.8844], ["O", 0.8504, 0.4756, 0.1837], ["O", 0.6512, 0.2937, 0.3722], ["O", 0.5486, 0.1682, 0.1886], ["Sr", 0.5647, 0.244, 0.7842], ["Mg", 0.7503, 0.9116, 0.5036], ["Sr", 0.2386, 0.3966, 0.249], ["Sr", 0.271, 0.8121, 0.8526], ["Mg", 0.5086, 0.2507, 0.3172], ["Sr", 0.5605, 0.4052, 0.5217], ["O", 0.3052, 0.3292, 0.0773], ["Mg", 0.9581, 0.4475, 0.069], ["Sr", 0.4831, 0.7613, 0.0351], ["Sr", 0.2194, 0.8287, 0.2795], ["Sr", 0.4308, 0.4672, 0.0392], ["Sr", 0.8393, 0.1487, 0.6939], ["O", 0.0148, 0.4965, 0.3801], ["Sr", 0.7563, 0.1454, 0.2612], ["O", 0.0093, 0.5926, 0.0287], ["O", 0.4816, 0.4194, 0.8467], ["O", 0.5942, 0.8802, 0.5487], ["O", 0.3982, 0.8192, 0.3639], ["Sr", 0.066, 0.1627, 0.2578], ["Mg", 0.452, 0.0127, 0.8634], ["O", 0.4906, 0.0694, 0.7158], ["Sr", 0.0803, 0.883, 0.5276], ["O", 0.7793, 0.2004, 0.0579], ["O", 0.0712, 0.1249, 0.0512], ["O", 0.9402, 0.3246, 0.6484], ["Sr", 0.5835, 0.0906, 0.5297], ["Mg", 0.9128, 0.1098, 0.0348], ["O", 0.305, 0.6474, 0.6931], ["Mg", 0.1433, 0.5993, 0.3927], ["Sr", 0.9823, 0.642, 0.2242], ["Sr", 0.0914, 0.3724, 0.5198], ["Sr", 0.2617, 0.0719, 0.4046], ["O", 0.4751, 0.5968, 0.5129], ["Mg", 0.9513, 0.3926, 0.2775], ["O", 0.167, 0.2594, 0.7906], ["O", 0.9592, 0.3881, 0.9181], ["Sr", 0.9205, 0.8184, 0.7575], ["Sr", 0.1363, 0.295, 0.9964], ["Mg", 0.3412, 0.5428, 0.5719], ["O", 0.2025, 0.265, 0.3999], ["Sr", 0.9229, 0.6391, 0.499], ["O", 0.9133, 0.2531, 0.338], ["O", 0.0673, 0.7375, 0.3889], ["Sr", 0.4037, 0.8246, 0.5547], ["Sr", 0.9312, 0.8919, 0.2871], ["O", 0.2344, 0.5974, 0.2598], ["O", 0.0714, 0.8812, 0.8815], ["O", 0.4329, 0.1712, 0.4372], ["O", 0.7469, 0.5029, 0.5327], ["O", 0.3021, 0.8132, 0.0646], ["O", 0.2984, 0.0385, 0.2134], ["O", 0.5861, 0.6209, 0.213], ["O", 0.7094, 0.0009, 0.3777], ["O", 0.3425, 0.6112, 0.9445], ["O", 0.3643, 0.3807, 0.5996], ["Sr", 0.6941, 0.9822, 0.0199], ["Sr", 0.1973, 0.6544, 0.0683], ["O", 0.6486, 0.6993, 0.7166], ["Sr", 0.3818, 0.1497, 0.0719], ["Sr", 0.6624, 0.4365, 0.2429], ["Sr", 0.8051, 0.4674, 0.7177], ["O", 0.4696, 0.8515, 0.8525], ["O", 0.8677, 0.9932, 0.1276], ["Sr", 0.4259, 0.6221, 0.3247], ["Sr", 0.1802, 0.9575, 0.0687], ["O", 0.085, 0.9925, 0.3602], ["O", 0.8064, 0.7781, 0.4392], ["O", 0.0585, 0.3648, 0.1624], ["O", 0.6068, 0.3858, 0.0644], ["O", 0.7224, 0.347, 0.8446], ["Sr", 0.2914, 0.4262, 0.7859], ["Sr", 0.4828, 0.9807, 0.2702], ["Mg", 0.6216, 0.2275, 0.056], ["Sr", 0.8071, 0.3192, 0.4876], ["O", 0.6239, 0.6021, 0.9345], ["O", 0.037, 0.7251, 0.6367], ["Sr", 0.6772, 0.7992, 0.2796], ["O", 0.8251, 0.9604, 0.6386], ["Mg", 0.7259, 0.6905, 0.8495], ["O", 0.8303, 0.7483, 0.1777], ["Mg", 0.6243, 0.4432, 0.9179], ["Mg", 0.1476, 0.618, 0.6636], ["Sr", 0.6502, 0.6792, 0.5335], ["Mg", 0.9938, 0.5527, 0.8767], ["O", 0.1915, 0.5405, 0.5266], ["O", 0.907, 0.1449, 0.8739], ["O", 0.0726, 0.8091, 0.152], ["O", 0.6779, 0.2398, 0.6192], ["Mg", 0.0362, 0.3495, 0.7732], ["Sr", 0.4793, 0.6287, 0.7938], ["O", 0.8667, 0.6254, 0.8238], ["Sr", 0.9315, 0.8202, 0.0206], ["Sr", 0.7407, 0.6104, 0.0863], ["Sr", 0.0916, 0.073, 0.8537]]}, "structure_after_r2scan": {"lattice_angstrom": [[12.274, 0.037, 0.151], [0.037, 11.852, -0.315], [0.151, -0.315, 12.714]], "sites_fractional": [["Mg", 0.3419, 0.3137, 0.452], ["O", 0.5833, 0.8879, 0.1332], ["O", 0.089, 0.5033, 0.77], ["Mg", 0.8399, 0.2754, 0.9185], ["Sr", 0.3082, 0.1697, 0.6674], ["O", 0.4268, 0.3944, 0.3435], ["O", 0.7594, 0.859, 0.8876], ["Sr", 0.6374, 0.9011, 0.7385], ["O", 0.228, 0.998, 0.5976], ["O", 0.5508, 0.1213, 0.936], ["O", 0.298, 0.0336, 0.9205], ["O", 0.8465, 0.4676, 0.1862], ["O", 0.6476, 0.2822, 0.3784], ["O", 0.5556, 0.1909, 0.1764], ["Sr", 0.5695, 0.238, 0.7756], ["Mg", 0.7661, 0.9061, 0.5007], ["Sr", 0.241, 0.3883, 0.2441], ["Sr", 0.2631, 0.7865, 0.8377], ["Mg", 0.5047, 0.2445, 0.317], ["Sr", 0.5615, 0.3959, 0.5285], ["O", 0.3099, 0.3525, 0.0645], ["Mg", 0.9598, 0.4378, 0.0749], ["Sr", 0.4803, 0.7736, 0.0156], ["Sr", 0.2002, 0.8211, 0.2978], ["Sr", 0.4407, 0.4894, 0.0357], ["Sr", 0.8496, 0.1425, 0.6919], ["O", 0.0072, 0.4891, 0.3821], ["Sr", 0.759, 0.1412, 0.2496], ["O", 0.0202, 0.5852, 0.0418], ["O", 0.4875, 0.4257, 0.8365], ["O", 0.6097, 0.8864, 0.5534], ["O", 0.3726, 0.8639, 0.3929], ["Sr", 0.0758, 0.1519, 0.2462], ["Mg", 0.4392, 0.0147, 0.8509], ["O", 0.4708, 0.0653, 0.706], ["Sr", 0.0584, 0.8949, 0.5347], ["O", 0.7828, 0.1997, 0.044], ["O", 0.0756, 0.1147, 0.0429], ["O", 0.9459, 0.3173, 0.6513], ["Sr", 0.5923, 0.0875, 0.5024], ["Mg", 0.9199, 0.1045, 0.0244], ["O", 0.2942, 0.6331, 0.7042], ["Mg", 0.1358, 0.5924, 0.3973], ["Sr", 0.9684, 0.6399, 0.2334], ["Sr", 0.0805, 0.365, 0.5113], ["Sr", 0.2581, 0.0676, 0.4091], ["O", 0.4734, 0.5917, 0.5255], ["Mg", 0.9481, 0.3839, 0.2755], ["O", 0.1768, 0.2616, 0.7961], ["O", 0.9655, 0.3817, 0.9234], ["Sr", 0.9255, 0.8197, 0.7681], ["Sr", 0.1417, 0.2885, 0.9942], ["Mg", 0.3355, 0.5362, 0.5779], ["O", 0.2019, 0.266, 0.3971], ["Sr", 0.9149, 0.636, 0.4998], ["O", 0.9119, 0.2421, 0.3311], ["O", 0.0548, 0.734, 0.3951], ["Sr", 0.4005, 0.8795, 0.5771], ["Sr", 0.9226, 0.9021, 0.2868], ["O", 0.234, 0.5944, 0.272], ["O", 0.0819, 0.8625, 0.888], ["O", 0.43, 0.1721, 0.4367], ["O", 0.7488, 0.4937, 0.5414], ["O", 0.3266, 0.8169, 0.1304], ["O", 0.2802, 0.0781, 0.2056], ["O", 0.5814, 0.6121, 0.2271], ["O", 0.741, 0.999, 0.3779], ["O", 0.3356, 0.6276, 0.9394], ["O", 0.3592, 0.3704, 0.6005], ["Sr", 0.696, 0.9886, 0.0226], ["Sr", 0.2024, 0.6547, 0.0873], ["O", 0.6694, 0.6934, 0.7177], ["Sr", 0.3872, 0.1639, 0.0643], ["Sr", 0.6533, 0.4211, 0.2406], ["Sr", 0.817, 0.4779, 0.7182], ["O", 0.4628, 0.8459, 0.8295], ["O", 0.8707, 0.9968, 0.126], ["Sr", 0.4216, 0.6173, 0.341], ["Sr", 0.19, 0.9521, 0.0698], ["O", 0.0833, 0.9892, 0.3639], ["O", 0.7969, 0.762, 0.4254], ["O", 0.0605, 0.356, 0.1633], ["O", 0.616, 0.401, 0.0497], ["O", 0.7323, 0.3467, 0.8341], ["Sr", 0.2875, 0.4501, 0.8051], ["Sr", 0.4349, 0.9553, 0.2363], ["Mg", 0.6275, 0.236, 0.0424], ["Sr", 0.8077, 0.3032, 0.4858], ["O", 0.6139, 0.6163, 0.9357], ["O", 0.0286, 0.7208, 0.6362], ["Sr", 0.6729, 0.8027, 0.2776], ["O", 0.8647, 0.9479, 0.6198], ["Mg", 0.725, 0.7008, 0.8586], ["O", 0.8239, 0.7458, 0.1714], ["Mg", 0.6286, 0.449, 0.9052], ["Mg", 0.1368, 0.6102, 0.6628], ["Sr", 0.649, 0.6767, 0.5346], ["Mg", 0.995, 0.5491, 0.8935], ["O", 0.1889, 0.5352, 0.5248], ["O", 0.9205, 0.1347, 0.8651], ["O", 0.0731, 0.8063, 0.1568], ["O", 0.6826, 0.2207, 0.6155], ["Mg", 0.0406, 0.3435, 0.775], ["Sr", 0.489, 0.6314, 0.7777], ["O", 0.8673, 0.6316, 0.8575], ["Sr", 0.9365, 0.8076, 0.0254], ["Sr", 0.7298, 0.5974, 0.0875], ["Sr", 0.1134, 0.0588, 0.8466]]}, "run_times": ["r²SCAN and HSE06 on the channel's crystal in our DFT code (4 atoms): 11 s on 16 vCPUs (Intel Xeon).", "melt and quench of the insulator on the channel with PET-MAD, 10 runs (291 atoms): 641 to 1,839 s each on 16 vCPUs (AMD EPYC, Intel Xeon).", "r²SCAN relaxation of the stack in our DFT code, 10 runs (381 atoms): 611 to 1,734 s each on 16 vCPUs (AMD EPYC, Intel Xeon).", "melt, quench and vibrations of the glass with PET-MAD, on its energy's gradient, 6 runs (108 atoms): 2,954 to 4,296 s each on 4 vCPUs (AMD EPYC).", "r²SCAN relaxation of the glass in our DFT code, 6 runs (108 atoms): 117 to 418 s each on 16 vCPUs (AMD EPYC, Intel Xeon).", "levels of the glass in our DFT code, once with HSE06 and twice with dielectric-dependent PBE0, 6 runs (108 atoms): 288 to 993 s each on 16 vCPUs (AMD EPYC, Intel Xeon)."]}